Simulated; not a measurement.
{"formula": "YPtZn2Ga", "space_group": "Imm2", "property": "plasma frequency and Fermi velocity", "method": {"name": "r²SCAN", "program": "The DFT code and BoltzTraP2 26.3.1", "known_error": "In our tests on 28 metals, its plasma frequencies missed the measured ones by 13% in the median and were mostly too high, most of all in the magnets Fe and FeSn, at 1.7 and 2.6 times the measured."}, "notes": ["BoltzTraP2 interpolated the bands from 363 irreducible k-points. The sums over the Fermi surface are at 300 K, without spin–orbit coupling. The plasma frequency is Drude's, unscreened. All electrons are taken to have one mean free path λ, which isn't calculated. Correlations that make electrons heavier are left out."], "values": {"plasma_frequency_eV": 5.97, "rms_fermi_velocity_1e5_m_per_s": 7.28, "resistivity_times_mean_free_path_1e-16_ohm_m2": 10.4, "lowest_plasma_frequency_eV": 5.32, "highest_plasma_frequency_eV": 6.56, "resistivity_times_mean_free_path_along_best_axis_1e-16_ohm_m2": 8.71, "resistivity_times_mean_free_path_along_worst_axis_1e-16_ohm_m2": 13.5}, "structure": {"cell": {"a": 3.877, "b": 4.076, "c": 11.465}, "sites": [["Y", "2a", 0, 0, 0], ["Pt", "2a", 0, 0, 0.3968], ["Zn", "2a", 0, 0, 0.6141], ["Zn", "2b", 0, 0.5, 0.2555], ["Ga", "2b", 0, 0.5, 0.7502]], "relaxed_in": "r²SCAN", "starting_structure": "a calculated one from the Alexandria database"}, "ground_state": {"method": "r²SCAN", "program": "dft", "energy_above_hull_meV_per_atom": 77, "magnetic_order": "none"}, "notes_on_the_results": {"notes": ["The plasma frequency is 6.56 eV along a, 5.98 along b and 5.32 along c, with a root mean square of 5.97. On their own k-mesh, these sums have 0.47 states per eV and atom at the Fermi level.", "The resistivity times λ is 8.71 × 10⁻¹⁶ Ω m² along a, 10.1 along b and 13.5 along c, with a harmonic mean of 10.4."]}, "run_times": {"this_property": ["r²SCAN single point with band energies, 3 runs (5 atoms, 480 k-points): from 13 s (bands at 143 k-points) to 22 s (bands at 363 k-points) on 4 vCPUs (AMD EPYC), summing to 54 s.", "BoltzTraP2, band interpolation and Boltzmann transport, 2 runs (5 atoms, 5 bands): 15 s (143 irreducible k-points) and 15 s (363 irreducible k-points) on 4 vCPUs (AMD EPYC).", "Together these used 5.6 vCPU-minutes."]}}